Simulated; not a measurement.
{"film": "amorphous InGaZnO₄ of low density (4.75 g/cm³)", "defect": "one added H", "method": "Plane-wave PAW DFT in VASP 6.6.1, with the potentials In_d, Ga_d_GW, Zn, O and H, at 450 eV, in a periodic amorphous cell of about 72 metal atoms, made self-consistent at the one k-point (¼, ¼, ¼). Each run begins with a rough one in PBEsol, which in a charged cell gives a BRMIX warning, as it starts from neutral atoms. Every run is a single point at a structure that r²SCAN relaxed in our DFT code, in a cell that a learned potential had quenched. A defect's structure is a minimum from a search about one site. It needn't be the lowest there, nor its charge the stable one. The cell has one defect for about 100 O, and a uniform background cancels any charge. Its O are matched to the perfect film's by the least movement, which also names any vacant site, and a distance from the defect is from the nearest of that site and its H. The O K edge is the absorption of X-rays by one O's 1s electron, in the dipole approximation, as the mean of three polarisations. The cell is made self-consistent, without spin, with a whole 1s electron or half of one taken from that O and from the cell, in the meta-GGA r²SCAN or LAK. With that density held, the empty levels are found at four special k-points. A line's energy is its level, plus the cost in total energy of the whole hole in the same functional, plus one constant for each method, which puts crystalline ZnO's highest peak at 537.6 eV, the median of seven published spectra, which span 1.1 eV. Lines are Gaussians, 1 eV wide at half height, and there are no vibrations or excitations of a second electron. Everything is for 528 to 548 eV. The edge is where the cross-section first reaches 0.25 Mb, the mean energy is weighted by it, and a peak is a maximum that stands out by 3% of the highest. An initial-state shift is the depth of r²SCAN's 1s level with no hole, less the mean in the perfect cell. For that, the levels of the half of the atoms that lie furthest from the defect are aligned with the perfect cell's. The O is the hydroxyl's, or at a vacancy the one within 4 Å whose level the vacancy changes most, up or down. It's compared with the O at the same site of the perfect film. A film's spectrum would be the mean over all its O. The initial-state shifts aren't corrected for the charged defect's periodic images or background. In, Ga and Zn count as bonded to O within 2.65, 2.35 and 2.5 Å, and to H within 2.45, 2.2 and 2.25, and H to O within 1.3.", "film's_making": "The film is modelled by 8 cubic, periodic and stoichiometric cells of 168 atoms, with no surface and no hydrogen of their own. A learned potential cooled each from a melt, at 10 K/ps from 1,900 to 700 K, in a swollen box that it then released, which left it less dense, with wider voids. r²SCAN relaxed the cells to zero pressure, though a cube keeps a shear stress of about 1 GPa, and aged them: it put a vacancy (neutral, and +2) or a proton at each O, or a hydride beside each metal atom, relaxed, undid that and relaxed again, and kept any form that was over 0.04 eV lower with no O–O or metal–metal bond. A wider search can still find lower ones. A sputtered or ALD film isn't made so, and its structure may differ.", "known_errors": "At three sites in r²SCAN with a whole hole, a 3×3×3 mesh in place of the four k-points changed the cross-section by 1% on average, and moved the edge and peaks by at most 0.1 eV, though a faint peak can come or go. No larger cell was tried, and no second code has repeated a spectrum.", "lab_check": "Six measured peaks of crystalline β-Ga₂O₃, In₂O₃ and Mg(OH)₂ were compared with our nearest ones. On the scale that we had fixed beforehand, from the highest peaks of ZnO and MgO, r²SCAN's with a whole hole were 1.0 eV off on average, or 30% of the peaks' spacing, which misses our bar of 15%. That matched different peaks of MgO, so after seeing the spectra we set the scale here on ZnO alone. On it the miss is 0.5 eV (15%) with a whole hole in either functional, which is no fresh test. Half a hole does as well on the oxides, but gives no separate first peak in the hydroxide. The heights weren't checked, and we found no measured spectrum of a film like these or of a defect.", "series": "O K edges: added H atoms in amorphous InGaZnO₄ of low density (4.75 g/cm³)", "cell": {"name": "cell 7, site 124", "atoms_with_no_defect": "In24 Ga24 Zn24 O96", "side_Å": 13.74, "film's_density_g/cm³": 4.75}, "charge": "+1", "hydrogen_is": "a hydroxyl", "atoms_within_4_Å_of_the_defect_or_described_below,_by_their_numbers_in_this_cell,_xyz_in_Å": "H 168: 0.00 0.00 0.00; O 126: -0.62 -0.74 -0.24; O 109: 1.24 1.19 0.27; Zn 71: 0.80 -2.32 -0.30; In 0: 0.13 2.22 -1.26; Zn 66: -1.23 -1.55 1.63; In 14: -1.92 -0.52 -2.02; O 124: 1.31 0.87 -2.40; In 12: 2.83 0.29 -0.89; O 156: -1.20 2.71 0.37; O 97: -1.93 1.70 -1.90; In 15: -1.65 1.79 2.15; O 137: 2.66 -1.80 -0.49; O 162: 0.17 -2.84 1.58; O 128: -1.44 -0.12 3.02; Zn 70: 2.24 2.38 1.32; O 104: -3.35 1.33 1.04; O 77: 1.43 -1.92 -3.03; Ga 41: -3.02 2.37 -0.49; O 73: -3.01 -2.28 -0.98; O 141: -0.32 -3.81 -0.88; O 115: -0.98 0.14 -3.82; O 150: 2.39 -1.03 2.98; Ga 40: 0.88 -0.39 -3.86", "O": "atom 126", "is": "a hydroxyl's O", "neighbours_(and_how_many_O_each_metal_has)": "Zn at 2.12 Å (4 O), Zn at 2.13 Å (4 O), In at 2.21 Å (6 O); H at 0.996 Å", "from_the_defect_Å": 1.0, "in_the_perfect_film": "Zn at 2.01 Å (4 O), Zn at 2.02 Å (4 O), In at 2.09 Å (6 O), In at 2.57 Å (6 O)", "moved_from_there_Å": 0.23, "initial-state_shift_in_r²SCAN_eV": 1.59, "of_which_the_change_from_the_perfect_film_eV": 1.4, "absorption_in_the_perfect_film": {"cross-section_in_Mb_at_every_0.5_eV_from_528_eV": {"r²SCAN, whole hole": "0.00 0.00 0.00 0.00 0.00 0.03 0.10 0.29 0.55 0.65 0.69 0.91 1.18 1.19 1.03 0.90 0.81 0.74 0.76 0.67 0.52 0.40 0.34 0.34 0.38 0.43 0.43 0.43 0.42 0.39 0.34 0.29 0.29 0.31 0.33 0.35 0.37 0.36 0.37 0.39 0.42", "r²SCAN, half a hole": "0.00 0.00 0.00 0.00 0.01 0.05 0.16 0.34 0.52 0.60 0.64 0.85 1.05 1.20 1.34 1.29 1.00 0.94 1.01 0.93 0.73 0.54 0.46 0.46 0.50 0.53 0.56 0.56 0.52 0.46 0.38 0.34 0.35 0.36 0.38 0.40 0.39 0.39 0.41 0.45 0.46", "LAK, whole hole": "0.00 0.00 0.00 0.00 0.01 0.04 0.12 0.32 0.54 0.62 0.71 0.98 1.21 1.16 0.99 0.87 0.77 0.71 0.70 0.61 0.50 0.39 0.33 0.33 0.37 0.42 0.42 0.41 0.39 0.37 0.34 0.29 0.29 0.31 0.33 0.36 0.36 0.35 0.37 0.39 0.41"}, "peaks_in_eV_(and_Mb)": {"r²SCAN, whole hole": "534.2 (1.22), 541.6 (0.43)", "r²SCAN, half a hole": "535.2 (1.36), 537.0 (1.01), 541.3 (0.57)", "LAK, whole hole": "534.1 (1.22), 540.7 (0.43)"}, "edge_eV": {"r²SCAN, whole hole": 531.42, "r²SCAN, half a hole": 531.27, "LAK, whole hole": 531.35}, "mean_energy_eV": {"r²SCAN, whole hole": 538.06, "r²SCAN, half a hole": 538.21, "LAK, whole hole": 538.02}}, "absorption_with_the_defect": {"cross-section_in_Mb_at_every_0.5_eV_from_528_eV": {"r²SCAN, whole hole": "0.00 0.00 0.00 0.00 0.00 0.00 0.00 0.00 0.01 0.05 0.16 0.43 0.58 0.53 0.60 0.91 1.13 1.14 1.20 1.40 1.31 0.94 0.68 0.67 0.76 0.78 0.73 0.60 0.50 0.47 0.43 0.38 0.35 0.34 0.31 0.29 0.30 0.32 0.34 0.36 0.37", "r²SCAN, half a hole": "0.00 0.00 0.00 0.00 0.00 0.00 0.00 0.00 0.02 0.08 0.24 0.45 0.50 0.43 0.47 0.68 0.89 1.09 1.23 1.28 1.23 1.02 0.78 0.71 0.72 0.83 1.06 1.10 1.00 0.86 0.69 0.57 0.49 0.41 0.36 0.35 0.37 0.39 0.41 0.41 0.42", "LAK, whole hole": "0.00 0.00 0.00 0.00 0.00 0.00 0.00 0.00 0.01 0.05 0.15 0.40 0.56 0.53 0.63 0.93 1.14 1.14 1.18 1.36 1.32 0.96 0.68 0.62 0.70 0.75 0.73 0.60 0.49 0.46 0.42 0.38 0.35 0.34 0.32 0.29 0.29 0.32 0.35 0.35 0.36"}, "peaks_in_eV_(and_Mb)": {"r²SCAN, whole hole": "534.0 (0.58), 537.6 (1.42), 540.3 (0.79)", "r²SCAN, half a hole": "533.8 (0.50), 537.4 (1.28), 541.3 (1.11)", "LAK, whole hole": "537.7 (1.40), 540.6 (0.75)"}, "edge_eV": {"r²SCAN, whole hole": 533.19, "r²SCAN, half a hole": 533.02, "LAK, whole hole": 533.23}, "mean_energy_eV": {"r²SCAN, whole hole": 539.21, "r²SCAN, half a hole": 539.81, "LAK, whole hole": 539.21}}, "change_from_the_perfect_film_eV": {"edge": {"r²SCAN, whole hole": 1.77, "r²SCAN, half a hole": 1.75, "LAK, whole hole": 1.87}, "mean energy": {"r²SCAN, whole hole": 1.15, "r²SCAN, half a hole": 1.6, "LAK, whole hole": 1.19}}, "run_times": ["r²SCAN ground state, with core levels and field gradients, in VASP, 2 runs (168 to 169 atoms): 615 to 931 s each on 16 vCPUs (AMD EPYC).", "r²SCAN single point with a core hole, and its absorption at that density, in VASP, 2 runs (168 to 169 atoms): 2,116 to 2,971 s each on 16 vCPUs (Intel Xeon).", "r²SCAN single point with half a core hole, and its absorption at that density, in VASP, 2 runs (168 to 169 atoms): 1,763 to 3,313 s each on 16 vCPUs (AMD EPYC, Intel Xeon).", "LAK single point with a core hole, and its absorption at that density, in VASP, 2 runs (168 to 169 atoms): 2,993 to 4,268 s each on 16 vCPUs (AMD EPYC).", "LAK ground state, with core levels and field gradients, in VASP, 2 runs (168 to 169 atoms): 1,372 to 1,475 s each on 16 vCPUs (AMD EPYC)."]}